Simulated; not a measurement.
{"formula": "NaAuUSe3", "space_group": "Cmcm", "property": "magnetic ground state among collinear orders", "method": {"name": "r²SCAN+rVV10", "program": "dft", "known_error": "On compounds of Ce, Yb and the actinides in our tests, it told rightly whether a magnet has a net moment or is an antiferromagnet in 29 of 41, and gave moments to 30 of 43 that have no magnetic order. Its competing phases and elements may have used any of our builds. Put on one zero, their energies agreed within 0.13 meV per atom in nine of ten, but about one magnetic run in fifty ended in another state."}, "notes": ["The moments are spins alone, and a site's is that within a sphere whose radius is about 0.4 of its atom's shortest bond.", "A label such as Se1 counts that element's sites, in the structure's order.", "The values with spin–orbit coupling rest on a further run, with no atom moved and the spins started along c. All the others leave it out. A small change in an actinide's spin doesn't show that the coupling matters little.", "A partly filled 5f shell has several states in r²SCAN, and a calculation can end in one that is up to 0.1 eV per atom above the lowest, with another gap and another ranking of the magnetic orders.", "The moments on uranium are the spins alone, without the orbital moment, which opposes the spin and is usually as large or larger. The real moments on uranium, and their order, may be quite different, or they may vanish.", "r²SCAN puts the filled 5f levels of uranium too high and the empty ones too low, so the real gap may be much wider than r²SCAN's.", "With spin–orbit coupling a gap in r²SCAN+rVV10 is usually too narrow, so it needn't be nearer the real one than the gap without."], "caution": "Some of these results are doubtful; see the notes after them.", "structure": {"cell": {"a": 4.083, "b": 13.608, "c": 10.685}, "sites": [["Na", "4c", 0, 0.2386, 0.25], ["Au", "4c", 0, 0.5345, 0.25], ["U", "4a", 0, 0, 0], ["Se", "4c", 0, 0.9111, 0.25], ["Se", "8f", 0, 0.3578, 0.5544]], "relaxed_in": "r²SCAN+rVV10", "starting_structure": "a calculated one from the Open Quantum Materials Database"}, "values": {"magnetic_order": "antiferromagnetic", "kind_of_order_is_decided_in_this_method": false, "net_moment_μB_per_formula_unit": 0.0, "site_moments_μB": {"Au": [0.04, -0.04], "U": [2.05, -2.05], "Se1": [0.05, -0.05], "Se2": [0.05, -0.05]}, "with_spin_orbit": {"sizes_of_spin_moments_μB": {"U": 1.94}}, "without_it_on_the_same_k_points": {"sizes_of_spin_moments_μB": {"U": 2.05}}, "list_of_orders": [{"order": "the ground state's order (spins opposed in none of the U–U pairs at 4.08 Å, none at 5.34 Å and all at 7.10 Å)", "energy_meV_per_magnetic_atom": -0.7}, {"order": "spins opposed in all of the U–U pairs at 4.08 Å, none at 5.34 Å and half at 7.10 Å", "energy_meV_per_magnetic_atom": -0.2}, {"order": "parallel spins", "energy_meV_per_magnetic_atom": 0}, {"order": "spins opposed in all of the U–U pairs at 4.08 Å, half at 5.34 Å and half at 7.10 Å", "energy_meV_per_magnetic_atom": 3.2}]}, "ground_state": {"method": "r²SCAN+rVV10", "program": "dft", "energy_above_hull_meV_per_atom": 43}, "notes_on_the_results": {"notes": ["By their coarse meshes of k-points, the list's energies can be several meV off.", "The magnetic order is undecided, since the lowest states are too close to rank with confidence. One of them has a net moment of 2.0 μB per formula unit, and the values are for another. Spins are parallel out to 6.72 Å, and opposed in all of the U–U pairs at 7.10 Å and in none at 8.17 Å. The spins form alternating (010) layers, 6.8 Å apart.", "This is the lowest state found from ten collinear starts. The list's distances and energies, per U, are from rougher runs with fewer k-points, on the structure relaxed from parallel spins. With the full k-points, and relaxed only where that promised a gain, this state lies 0.7 meV per U below parallel spins. Relaxing this order promised next to no gain, so its structure is the one to which the parallel start relaxed. The gap depends on the order: in r²SCAN+rVV10 and on the same k-points, another state, with a net moment of 2.0 μB per formula unit, has a gap that is 0.06 eV narrower. In the rougher runs, an opposed order at −0.2 meV per U has a gap in r²SCAN+rVV10 that is 0.27 eV wider than parallel spins'. The list leaves out further states, from +6.5 up."]}}